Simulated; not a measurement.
{"formula": "CmCH", "space_group": "C2/m", "property": "band gap", "method": {"name": "HSE06, without phonons or spin–orbit coupling", "program": "dft", "known_error": "In our tests HSE06 closed several narrow gaps, of up to 0.3 eV, and an optical one of 0.75 eV. A zero can also be false where the real crystal has a lower symmetry."}, "notes": ["The run keeps the crystal's symmetry, so it could miss a gap that needs orbitals or charges to order.", "The remaining notes are on the crystal's structure and ground state.", "Nearly all the compounds of Cm from which the hull is built are copies of like elements' compounds, so a missing competing phase is likelier than usual.", "r²SCAN can choose the wrong magnetic order in a metal."], "values": {"band_gap_eV": 0.0}, "structure": {"cell": {"a": 6.931, "b": 3.786, "c": 6.373, "beta": 95.84}, "sites": [["Cm", "4i", 0.15, 0, 0.2469], ["C", "4i", 0.4284, 0, 0.0604], ["H", "4i", 0.188, 0, 0.6091]], "relaxed_in": "r²SCAN", "starting_structure": "a guess, made by putting other elements into another crystal's structure, with its cell estimated from like compounds, by learned potentials and a fit to DFT's volumes"}, "ground_state": {"method": "r²SCAN", "program": "dft", "energy_above_hull_meV_per_atom": 0, "band_gap_eV": 0.0, "band_gap_with_spin_orbit_eV": 0.0, "magnetic_order": "antiferromagnetic"}, "run_times": {"this_property": ["HSE06 single point with band energies, 2 runs (12 atoms, 98 k-points, bands at 11 k-points, spin-polarised): 11 to 13 min each on 16 vCPUs (Intel Xeon).", "PBEsol+U single point, 3 runs (12 atoms, 15 k-points, spin-polarised): 4 to 5 s each on 4 vCPUs (Intel Xeon), summing to 14 s.", "PBEsol+U search for the lowest filling of the orbitals (12 atoms, 15 k-points, spin-polarised, light settings): 4 s on 4 vCPUs (Intel Xeon).", "Together these used 6.2 vCPU-hours."]}}